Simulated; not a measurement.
{"material": "amorphous Ge₅₀Ga₂₀S₃₀", "nominal_atomic_percent": {"Ga": 20.0, "Ge": 50.0, "S": 30.0}, "how_its_cells_were_made": "A learned potential (a NEP) cooled 6 melts of about 100 atoms (starting temperature 1200 K) at 0.7 K/ps, under 0.3 GPa, and another, PET-MAD, annealed them. VASP, in r²SCAN+rVV10 without spin, then relaxed each glass's atoms and volume at 0 K. The melts were cooled under a load, which was chosen to bring six trial glasses near their measured densities. So fast a quench leaves more disorder than a real glass has, and the composition may really crystallise or unmix.", "cell": "Number 1 of 6. One cell's values scatter about the glass's.", "atoms_in_the_cell": {"Ga": 20, "Ge": 50, "S": 30}, "structure": {"method": "A learned potential's quench, last relaxed in r²SCAN+rVV10 by our DFT code.", "cubic_cell_side_angstrom": 13.136, "positions_angstrom": {"Ga": [[1.77, 0.92, 5.85], [7.94, 10.5, 6.05], [5.4, 8.05, 3.54], [4.33, 7.52, 8.87], [8.33, 6.9, 2.29], [2.44, 10.52, 3.84], [4.56, 3.84, 7.6], [12.08, 9.24, 2.15], [9.95, 2.76, 0.93], [1.63, 4.84, 0.78], [9.59, 1.81, 4.07], [11.49, 5.33, 3.47], [3.96, 10.67, 11.64], [6.06, 0.68, 5.16], [10.93, 6.26, 12.82], [0.26, 10.85, 7.45], [5.19, 5.06, 12.24], [3.72, 11.27, 7.54], [6.48, 1.75, 1.62], [0.96, 11.96, 0.81]], "Ge": [[5.53, 2.47, 3.68], [2.32, 8.0, 12.49], [10.81, 0.88, 9.86], [0.05, 3.7, 10.47], [12.37, 7.53, 3.95], [8.22, 11.78, 12.13], [3.33, 1.73, 7.6], [0.05, 7.66, 9.07], [1.57, 6.68, 4.12], [0.35, 8.99, 11.12], [12.5, 1.08, 5.81], [8.09, 12.72, 7.39], [6.74, 7.36, 9.13], [10.92, 7.38, 8.1], [8.87, 0.87, 11.18], [6.2, 2.85, 12.61], [9.55, 9.85, 13.13], [10.85, 8.34, 5.73], [3.25, 8.36, 4.64], [7.8, 8.15, 0.22], [2.93, 11.76, 9.78], [8.0, 9.43, 8.48], [4.8, 11.23, 2.84], [5.75, 12.1, 12.47], [11.14, 3.2, 9.15], [6.31, 4.58, 4.46], [11.52, 12.0, 6.44], [11.68, 3.18, 6.79], [12.27, 2.19, 1.77], [12.75, 13.04, 10.94], [6.96, 6.68, 11.53], [7.71, 5.37, 8.04], [1.21, 1.72, 11.31], [10.15, 10.58, 4.96], [10.21, 3.96, 5.0], [3.15, 1.04, 10.01], [8.8, 7.38, 4.68], [0.96, 5.37, 8.88], [1.23, 1.3, 0.64], [9.12, 5.44, 11.42], [3.49, 8.85, 7.03], [0.59, 11.11, 9.84], [5.34, 1.05, 11.12], [8.59, 3.12, 12.09], [2.29, 4.46, 5.16], [3.19, 2.9, 3.38], [8.29, 5.25, 5.68], [9.85, 5.3, 9.12], [7.14, 0.44, 9.52], [11.72, 8.61, 12.86]], "S": [[9.96, 5.21, 1.68], [6.5, 3.59, 8.74], [11.68, 0.79, 3.65], [4.98, 0.13, 7.16], [2.98, 5.41, 12.04], [1.06, 8.65, 7.2], [10.07, 9.1, 9.35], [4.58, 5.29, 5.78], [2.11, 6.73, 1.91], [1.98, 11.7, 6.01], [0.4, 11.08, 2.89], [2.57, 10.4, 0.36], [10.02, 10.37, 2.16], [5.79, 9.42, 1.75], [2.88, 2.86, 1.07], [7.19, 11.11, 10.07], [6.54, 11.76, 4.3], [6.09, 5.98, 2.63], [0.1, 3.96, 2.79], [12.04, 12.3, 12.96], [8.69, 1.08, 2.07], [13.08, 5.02, 6.86], [12.74, 4.64, 12.54], [8.2, 1.38, 5.97], [5.02, 12.99, 1.33], [4.19, 8.43, 11.09], [10.23, 12.41, 8.31], [3.27, 5.39, 8.82], [2.47, 0.81, 3.71], [6.87, 8.4, 5.37]]}}, "density": {"method": "The volume that VASP's r²SCAN+rVV10 gave after the learned potential's quench.", "known_error": "It was about 4% under the measured density in 32 chalcogenide glasses and films.", "g_per_cm3": 4.39}, "thermal_conductivity": {"method": "Calculated by the harmonic theory of Allen and Feldman, in r²SCAN+rVV10 without spin, by our plane-wave PAW DFT code. That relaxed the cell's atoms again at its volume, to 0.003 eV/Å, and found its force constants by perturbation theory, at 420 eV and Γ. They were interpolated to 4×4×4 wavevectors. The long-ranged forces of the Born charges are left out in this cell, where the filled and empty levels at that k-point, which may be a defect's, lie within 0.5 eV, and the levels there are smeared by 0.05 eV. A mode's diffusivity sums its couplings to the others by the heat flux, and we gave that sum's delta function a Gaussian's standard deviation of 0.63 meV, which is four spacings of the lower half of the modes. The modes have Bose–Einstein statistics, and the structure is frozen at every temperature. Anharmonicity, the long free paths of sound waves, any electrons' heat and a film's interfaces are left out.", "known_error": "It usually reads low, and it failed its check on changes. For about 35 chalcogenide glasses and films at room temperature, it gave a median of about 0.75 of the measured value, and 0.6 to 1.15 for eight in ten. Most bulk selenides read about 0.7, as did Ge₂Sb₂Te₅, the best-measured film, while one laboratory's films and two Te-rich glasses mostly read high. It followed the changes among bulk Ge–Ga–Se glasses, but among like tellurides it did worse than assuming none. Other temperatures are unchecked, and many such glasses soften or crystallise below 600 K.", "at_300_k_w_per_m_k": 0.346, "along_x_y_and_z_at_300_k_w_per_m_k": [0.338, 0.359, 0.34], "by_temperature_w_per_m_k": {"100 K": 0.275, "150 K": 0.313, "200 K": 0.331, "250 K": 0.34, "300 K": 0.346, "400 K": 0.351, "500 K": 0.354, "600 K": 0.355}}, "run_times": ["r²SCAN+rVV10 relaxation, perturbation theory and Allen–Feldman sums in our DFT code (100 atoms): 788 s on 16 vCPUs (AMD EPYC)."]}